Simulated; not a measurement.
{"formula": "La14MgSn", "space_group": "P4/mmm", "property": "relaxed structure and formation energy", "method": {"name": "r²SCAN", "program": "dft", "known_error": "On alloys and other crystals with few anions or none in our tests, it missed measured formation enthalpies by 0.05 eV per atom and volumes by 1.5% on average. Its competing phases and elements may have used any of our builds. Put on one zero, their energies agreed within 0.13 meV per atom in nine of ten, but about one magnetic run in fifty ended in another state."}, "notes": ["A learned potential took the relaxation's first steps, and DFT finished it. No distortion of lower symmetry was looked for, except any that an order of spins or orbitals brings, so the crystal may be unstable against one.", "The values with spin–orbit coupling rest on a further run, with no atom moved and the spins started along c. All the others leave it out.", "The hull is built from a list of measured and predicted phases of these elements, in the same method. Most of those were relaxed by a learned potential and then loosely by DFT, which in a few left the potential's cell as it was.", "The states at the Fermi level are averaged over about 0.1 eV.", "A label such as La1 counts that element's sites, in the structure's order.", "The formation energy is relative to double hcp La, hcp Mg and grey Sn.", "r²SCAN puts grey tin, the reference for Sn, about 0.1 eV per atom too far below white tin, the metal (against the real difference in Mehl et al., arXiv:2010.07168). So a metal's formation energy can be about 0.1 eV too high for each Sn atom, as our fit to measured intermetallics also finds, with a wide scatter. That changes its energy above the hull only where elemental Sn is a competing phase."], "caution": "Some of these results are doubtful; see the notes after them.", "values": {"formation_energy_eV_per_atom": -0.139, "energy_above_hull_meV_per_atom": 20, "cohesive_energy_eV_per_atom": 3.89, "band_gap_eV": 0.0, "states_at_fermi_level_per_eV_per_atom": 1.03, "unenhanced_sommerfeld_coefficient_mJ_per_K2_per_mol_of_atoms": 2.43, "density_g_per_cm3": 6.13, "volume_Å3_per_atom": 35.37, "magnetic_order": "antiferromagnetic", "kind_of_order_is_decided_in_this_method": true, "net_moment_μB_per_formula_unit": 0.0, "formation_energy_with_spin_orbit_eV_per_atom": -0.138, "band_gap_with_spin_orbit_eV": 0.0, "states_at_fermi_level_with_spin_orbit_per_eV_per_atom": 1.03, "dimensions_of_bonding": 3, "is_polar": false, "nearest_neighbours_Å": {"La–Sn": 3.62, "La–La": 3.64, "La–Mg": 3.65}, "neighbours": {"La1, La2 and La4": "12 La at 3.68 to 3.76 Å [cuboctahedron]", "La3": "8 La at 3.64 Å, 2 Mg at 3.68 Å and 2 Sn at 3.68 Å [cuboctahedron]", "La5": "1 Sn at 3.62 Å, 10 La at 3.64 to 3.76 Å and 1 Mg at 3.65 Å", "Mg": "12 La (8 at 3.65 and 4 at 3.68 Å) [cuboctahedron]", "Sn": "12 La (8 at 3.62 and 4 at 3.68 Å) [cuboctahedron]"}, "energy_above_that_mixture_meV_per_atom": 20}, "structure": {"cell": {"a": 7.364, "c": 10.435}, "sites": [["La", "1a", 0, 0, 0], ["La", "1c", 0.5, 0.5, 0], ["La", "2e", 0, 0.5, 0.5], ["La", "2f", 0, 0.5, 0], ["La", "8r", 0.2525, 0.2525, 0.2569], ["Mg", "1b", 0, 0, 0.5], ["Sn", "1d", 0.5, 0.5, 0.5]], "relaxed_in": "r²SCAN", "before_relaxation": {"source": "a calculated one from the Alexandria database", "space_group": "P4/mmm", "cell": {"a": 7.257, "c": 10.522}, "sites": [["La", "1a", 0, 0, 0], ["La", "1c", 0.5, 0.5, 0], ["La", "2e", 0, 0.5, 0.5], ["La", "2f", 0, 0.5, 0], ["La", "8r", 0.2538, 0.2538, 0.2568], ["Mg", "1b", 0, 0, 0.5], ["Sn", "1d", 0.5, 0.5, 0.5]]}}, "notes_on_the_results": {"notes": ["Another structure of this formula, one from Alexandria in space group P4/mmm too, with much the same sites but 2% smaller in volume, lies 11 meV per atom above the crystal.", "Only some starts reach its moments, and DFT often gives such a metal moments that the real one lacks, so this one's may not be real."]}, "run_times": {"relaxation_and_ground_state": ["The learned potential PET-MAD, first guess at the structure, which DFT may not use (16 atoms): 11 s on 4 vCPUs (AMD EPYC).", "r²SCAN single point, 13 runs (16 atoms): from 18 s (64 k-points, light settings) to 69 s (16 k-points, spin-polarised) on 4 vCPUs (AMD EPYC), summing to 11 min.", "r²SCAN single point, 8 runs: from 19 s (16 atoms, 64 k-points, spin-polarised, light settings) to 42 s (32 atoms, 32 k-points, spin-polarised, light settings) on 16 vCPUs (AMD EPYC), summing to 4.3 min.", "r²SCAN relaxation, 6 runs: from 33 s (16 atoms, 72 k-points, 7 steps) to 3.6 min (32 atoms, 196 k-points, spin-polarised, 2 steps) on 16 vCPUs (AMD EPYC), summing to 8.6 min.", "r²SCAN single point with band energies (32 atoms, 196 k-points, bands at 42 k-points, spin-polarised): 4.6 min on 16 vCPUs (AMD EPYC).", "r²SCAN single point with density of states (32 atoms, 16 k-points, 128-point k-mesh for the density of states, spin-polarised): 55 s on 16 vCPUs (AMD EPYC).", "r²SCAN+SOC single point with density of states (32 atoms, 16 k-points, 128-point k-mesh for the density of states): 7.0 min on 16 vCPUs (AMD EPYC).", "Together these used 7.5 vCPU-hours."]}}